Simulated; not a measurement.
{"formula": "Bi2MgSnO6", "space_group": "R3", "property": "Seebeck coefficient against doping and temperature", "of": {"carriers": "electrons"}, "method": {"name": "Boltzmann equation at a constant relaxation time, on r²SCAN's bands with spin–orbit coupling", "program": "The DFT code and BoltzTraP2 26.3.1", "known_error": "In our only tests with gaps over 1 eV in r²SCAN, on three oxides and TiCoSb, whose gaps reach 2.2 eV, it fell short of all 14 measured coefficients, typically by a third."}, "notes": ["BoltzTraP2 interpolated the bands from 333 k-points that symmetry leaves distinct, and misses further points near the edges by about 1 meV.", "Each mass is that of one parabolic band with as many electrons and the same conductivity or Seebeck coefficient.", "The values without an axis are for grains of all orientations side by side.", "While one sign of carrier conducts, the coefficient depends on how the relaxation time changes with energy, and not on its length. The second set of values has scattering in proportion to the density of states, which in doped crystals missed measurements by more, nearly always falling short, and sometimes had the wrong sign.", "The highest power factor is sought among the dopings of 10¹⁷ to 10²¹ per cm³ that give the coefficient the carriers' own sign, and leave the Fermi level within 0.5 eV of the gap.", "Doping only moves the Fermi level in the static crystal's bands, which is crude at 10²¹ per cm³. Phonon drag and polarons are left out, and whether the crystal can be so doped or so heated isn't calculated.", "The remaining notes are on the crystal's structure and ground state.", "With spin–orbit coupling a gap in r²SCAN is usually too narrow, so it needn't be nearer the real one than the gap without."], "structure": {"cell": {"a": 5.7, "c": 14.234}, "sites": [["Bi", "3a", 0, 0, 0], ["Bi", "3a", 0, 0, 0.5003], ["Mg", "3a", 0, 0, 0.2188], ["Sn", "3a", 0, 0, 0.7154], ["O", "9b", 0.1027, 0.3617, 0.2823], ["O", "9b", 0.1046, 0.7502, 0.7821]], "relaxed_in": "r²SCAN", "starting_structure": "a calculated one, made by putting other elements into a structure from the Materials Project or the Crystallography Open Database and relaxing it with the learned potential PET-OMat"}, "values": {"net_doping_per_cm3": [1e+18, 1e+19, 1e+20, 1e+21], "seebeck_coefficient_microvolt_per_K": {"300 K": [-576, -379, -193, -58], "600 K": [-669, -471, -276, -103], "900 K": [-719, -521, -324, -139]}, "seebeck_coefficient_with_scattering_by_density_of_states_microvolt_per_K": {"300 K": [-517, -321, -143, -21], "600 K": [-610, -412, -219, -50], "900 K": [-660, -462, -266, -82]}, "seebeck_coefficient_by_axis_microvolt_per_K": {"a": {"300 K": [-576, -379, -193, -62], "600 K": [-673, -475, -281, -110], "900 K": [-725, -527, -330, -146]}, "c": {"300 K": [-576, -379, -192, -51], "600 K": [-662, -464, -268, -90], "900 K": [-707, -509, -312, -124]}}, "conductivity_over_relaxation_time_1e18_per_ohm_m_s": {"300 K": [0.027, 0.27, 2.6, 22], "600 K": [0.023, 0.23, 2.3, 19], "900 K": [0.019, 0.19, 1.9, 16]}, "conductivity_over_relaxation_time_by_axis_1e18_per_ohm_m_s": {"a": {"300 K": [0.025, 0.25, 2.4, 21], "600 K": [0.022, 0.22, 2.1, 18], "900 K": [0.018, 0.18, 1.8, 16]}, "c": {"300 K": [0.031, 0.31, 3.0, 24], "600 K": [0.026, 0.26, 2.5, 20], "900 K": [0.021, 0.2, 2.0, 16]}}, "fermi_level_above_the_conduction_band_bottom_eV": {"300 K": [-0.11, -0.05, 0.02, 0.16], "600 K": [-0.28, -0.16, -0.03, 0.14], "900 K": [-0.47, -0.29, -0.11, 0.11]}, "conductivity_mass_in_electron_masses": {"300 K": [1.0, 1.1, 1.1, 1.3], "600 K": [1.2, 1.2, 1.2, 1.5], "900 K": [1.5, 1.5, 1.5, 1.8]}, "seebeck_mass_in_electron_masses": {"300 K": [1.9, 1.9, 1.9, 2.0], "600 K": [1.9, 1.9, 2.0, 1.9], "900 K": [1.9, 1.9, 1.9, 1.8]}, "highest_power_factor_over_relaxation_time_1e10_W_per_m_K2_s": {"300 K": 10, "600 K": 24, "900 K": 32}, "doping_at_that_power_factor_per_cm3": {"300 K": 3e+20, "600 K": 4e+20, "900 K": 6e+20}, "seebeck_coefficient_at_that_power_factor_microvolt_per_K": {"300 K": -128, "600 K": -162, "900 K": -176}, "gap_of_these_bands_eV": 3.08}, "ground_state": {"method": "r²SCAN", "program": "dft", "energy_above_hull_meV_per_atom": 31, "magnetic_order": "none"}, "notes_on_the_results": {"notes": ["The bands have a gap of 3.08 eV, against a gap of 3.54 eV without spin–orbit coupling.", "Within 0.3 eV of their bottom, the conduction bands have minima at a point near k = (0.11, 0.44, 1.02) (6 valleys, in one spin–orbit branch). Here k is in the reciprocal axes of the conventional cell. Valleys with a barrier of under 15 meV between them count as one. Where the coupling parts the spins, a valley that is named for a point may lie beside it.", "The remaining notes are on the crystal's structure and ground state.", "Without spin–orbit coupling, a wide gap in r²SCAN of an oxide of Bi is typically within about 10% of the measured edge of absorption."]}, "run_times": {"this_property": ["r²SCAN+SOC single point with band energies, 3 runs (10 atoms, 4×4×4 k-mesh): from 9 s (bands at 60 k-points) to 62 s (bands at 293 k-points) on 16 vCPUs, summing to 84 s.", "BoltzTraP2, band interpolation and Boltzmann transport (10 atoms, 12 bands, 333 irreducible k-points): 17 s on 4 vCPUs (AMD EPYC).", "BoltzTraP2, band interpolation and search for valleys (10 atoms, 12 bands, 333 irreducible k-points): 8 s on 4 vCPUs (AMD EPYC).", "Together these used 24 vCPU-minutes."]}}